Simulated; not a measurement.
{"formula": "CaLaAuGa", "space_group": "F-43m", "property": "Bader charges", "method": {"name": "r²SCAN, with Bader's analysis of the density", "program": "our DFT code", "known_error": "In our tests on over 100 crystals, our DFT code's and VASP's mean charges of an element differed by 0.01 e in the median, and by about 0.3 e at most, in perchlorates, where our DFT code's match a calculation with all the electrons."}, "notes": ["A Bader charge is not an oxidation state: in a salt it's usually smaller, and in an alloy it also counts how the atoms share the space.", "Our own script averages the atoms' charges, and gives any maximum of the density on a bond between two like atoms of a non-metal or metalloid to those atoms.", "Electrons between the atoms, as in an electride, count as an atom's unless the density has a maximum there.", "The values leave out spin–orbit coupling."], "values": {"mean_charges_e": {"Ca": 1.37, "La": 1.39, "Au": -1.54, "Ga": -1.22}, "mean_basin_volumes_Å3": {"Ca": 14.4, "La": 23.7, "Au": 33.5, "Ga": 30.6}}, "structure": {"cell": {"a": 7.422}, "sites": [["Ca", "4a", 0, 0, 0], ["La", "4b", 0.5, 0.5, 0.5], ["Au", "4c", 0.25, 0.25, 0.25], ["Ga", "4d", 0.75, 0.75, 0.75]], "relaxed_in": "r²SCAN", "starting_structure": "a calculated one from the Alexandria database"}, "ground_state": {"method": "r²SCAN", "program": "our DFT code", "energy_above_hull_meV_per_atom": 67, "magnetic_order": "none"}, "run_times": {"this_property": ["Our DFT code, r²SCAN single point with Bader charges (4 atoms, 13×13×13 k-mesh): 17 s on 4 vCPUs (Intel Xeon)."]}}